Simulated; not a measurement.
{"step": "AlCl3* → AlCl2* + Cl*", "covered_by": "I*, 8 in the cell, or 5.7 a nm²", "face": "Al₃Ta(110)", "about": "Part of a network of reactions for the thermal atomic layer deposition of Al3Ta on itself. The slab was cut from the crystal at rev-vdW-DF2's lattice (a = 3.846, c = 8.550 Å), and is 8.1 Å thick, with its lowest 57% of atoms held and Al outermost. In rev-vdW-DF2 it had the lowest surface energy of 23 endings of 9 low-index faces that aren't polar, each in its smallest cell, at chemical potentials midway between those of the film's equilibria with its two neighbouring solids. In rev-vdW-DF2's tests of this slab with Cl, CO and an adatom, a finer k-mesh than the energies' moved an energy of adsorption by up to 0.01 eV (0.7%), a wider cell (where the site was the same) by 0.01 eV (0.6%), and more held layers by 0.04 eV (2.3%), where the percentages are of those energies' mean size.", "method": "Plane-wave PAW DFT in our DFT code. rev-vdW-DF2 made the structures and vibrations, from starts that learned potentials proposed, and r²SCAN+rVV10, optB88-vdW and RPBE are single points on those structures. optB88-vdW is close kin to rev-vdW-DF2, so their agreement shows little. RPBE has no dispersion, so it binds large fragments too weakly, to the slab and to each other. A star marks what is adsorbed. Energies are electronic, with no zero-point energy unless they say so. PET-MAD ran with D3 dispersion. The slab is Al66Ta18, with its lowest 48 atoms held, in a cell of 1.40 nm² by 27.5 Å, with a dipole correction. Its k-mesh is 2×2 shifted for structures and 3×3 for energies, which are extrapolated from a Gaussian smearing of 0.2 eV. Each energy had a search for lower electronic states. rev-vdW-DF2's also tested for a magnet, and the other methods have spin only where it found one. In a bond or a structure the slab's atoms are marked (s) and the layer's (l), and z is from the slab's highest atom under the layer alone. Atoms count as bonded within 1.22 times the sum of their covalent radii plus 0.1 Å, and hollows of different stacking aren't told apart. Wavenumbers are with the slab held still, so by the reduced mass the stretch of a bond to one of its atoms is too low, by up to about half where that atom is much the lighter. The layer is held still too, so the stretch of a heavy atom's bond to one of its light atoms can be several times too low. The layer's copies are spectators, and whatever the equation names is added to them. Every structure has that same count, which stay whole on the slab but are arranged anew, and its energy is taken against the layer alone, as its own search arranged it, which needn't be the lowest way. What is added can squeeze the spectators into the rest of a small cell, which can cost more than on a wide face at this coverage. Only a metal atom that is added, bare or in a complex, may bond to spectators, and not if one of its ligands is their like. Any other bond to one counts as another species, and so as another step. Whether such a layer would form, or last at a process's temperature, isn't tested here. Each reactant and product is at its lowest found, in a cell of its own with the whole layer. But AlCl3* was sought by landing the free molecule, so a lower form may lie behind a barrier. A path may pass through such a form, and the values still count from the given one.", "the_layer_alone_in_rev-vdW-DF2": {"copies_by_their_bonds": {"I to 2 Al": 4, "I to 2 Al and 1 Ta": 2, "I to 1 Al": 2}}, "search": "The learned potential PET-MAD began 18 scans and 40 guesses with the bonds half made, tried tops in 64 further arrangements of the spectators, and refined the lowest. DFT tried 2 of its lowest paths, and a lower one may exist. Moves between sites, of the spectators too, are taken to be faster than the step.", "known_errors": ["Against 15 barriers of small molecules on Ru, Rh, Ir and NiAl, derived from measurements (three are those of functionals that match molecular beams, one of them RPBE), the mean absolute error was 0.41 eV (46% of the mean size) in rev-vdW-DF2, 0.50 (55%) in r²SCAN+rVV10, 0.35 (39%) in optB88-vdW and 0.16 (18%) in RPBE. On average rev-vdW-DF2 put the 7 from the gas 0.56 eV (77%) too low, the 5 splittings on the surface 0.29 eV (31%) too low and the 3 recombinations 0.28 eV (22%) too high. In rev-vdW-DF2, 29 differences between them of over 0.2 eV (0.87 on average) were 58% off, and 86% had the right sign. So rev-vdW-DF2 missed our pass mark (0.2 eV and 25%, with differences under 50% off and 85% right in sign). RPBE met it. Trends between faces are barely tested. No measured case had a halogen, a precursor or a large ligand, or was on Mo or a silicide.", "In all 26 whole reactions that were checked against tabulated enthalpies (of metal halides, carbonyls and RuO₄), all four methods put the way from the gaseous precursor to the film too far uphill, by a mean 1.6 to 1.9 eV a molecule (47% to 57% of the mean size). Their spread doesn't show this error, and how it's shared among the steps is unknown.", "That check is of clean faces. Among spectators only two values were checked, water's binding among O on Ru and CO's barrier to burning among O on Rh (with 0.44 of a layer, against the measured 0.5), and the mean absolute error was 0.18 eV (20% of the mean size) in rev-vdW-DF2, 0.33 (37%) in r²SCAN+rVV10, 0.18 (21%) in optB88-vdW and 0.27 (30%) in RPBE. These are too few for a pass.", "A lower arrangement may exist. A fragment that is no step's reactant has seldom had such a start.", "Of 161 random states and tops on covered faces, a search twice as long from another seed found one lower by over 0.1 eV for 29 (18%), by 1.12 eV at most, and only a higher one for 25. It found one for 1 of the 2 that had none.", "In 14 random cases with no spin in the narrower cells, VASP's r²SCAN+rVV10 gave the saddles' heights over their two ends within 0.008 eV of this program's on average (1.0% of their mean size), and 0.04 eV at worst."], "outcome": "The top is a saddle that was converged on DFT's forces, with a negative curvature along its mode. DFT relaxations from its two sides gave the structures before and after it. Those could stop at 0.05 eV/Å, so either may be a shelf and no true minimum.", "top_above_the_reactants_eV": {"covered": {"rev-vdW-DF2": 0.57, "r²SCAN+rVV10": 0.59, "optB88-vdW": 0.62, "RPBE": 0.9, "range": "0.33 eV, 49% of their mean size (0.05 eV without RPBE)"}, "clean": {"rev-vdW-DF2": 0.54, "r²SCAN+rVV10": 0.63, "optB88-vdW": 0.54, "RPBE": 0.44}}, "top_above_the_free_molecule_eV": {"covered": {"r²SCAN+rVV10": -0.59, "optB88-vdW": -0.63, "RPBE": 0.75, "signs": "differ, but only by RPBE's"}, "clean": {"rev-vdW-DF2": -1.78, "r²SCAN+rVV10": -1.81, "optB88-vdW": -1.77, "RPBE": -1.01}}, "rise_of_the_top_from_the_clean_face_eV": {"r²SCAN+rVV10": 1.22, "optB88-vdW": 1.14, "RPBE": 1.77, "signs": "agree"}, "rates": {"about": "By transition-state theory, at kT/h over the highest in free energy of the top and the two sides, with no tunnelling, diffusion or count of equivalent paths. Where two fragments meet, a constant is per site, and is to be multiplied by both coverages. The adsorbate's atoms vibrate harmonically on a rigid slab, with imaginary modes and those under 50 cm⁻¹ raised to that, which understates the entropy of what is loosely bound. They leave out the layer's own vibrations and the entropy of its arrangements. The products apart have no energy here, so no rise to them is counted.", "°C": [200, 300, 400], "forward": {"rev-vdW-DF2_zero_point_change_to_the_top_eV": -0.01, "rev-vdW-DF2_prefactor_over_the_top_at_300_°C_per_s": "1.3e+12", "log10_rate_constant_per_s": {"rev-vdW-DF2": [6.1, 7.2, 7.9], "r²SCAN+rVV10": [5.9, 7.0, 7.8], "optB88-vdW": [5.6, 6.8, 7.6], "RPBE": [2.6, 4.3, 5.5], "range": [3.5, 2.9, 2.4], "range_without_RPBE": [0.5, 0.4, 0.3]}}, "from_the_gas": {"about": "Of an ideal gas that is trapped at every collision, and then either leaves or takes this step, on 15 sites a nm². It assumes a free way to where the path begins, which may be a ready hole in the layer, so the real chance may be orders of magnitude lower.", "collisions_per_site_and_s_at_10_Pa": [7000.0, 6400.0, 5900.0], "log10_chance_per_collision_if_the_way_in_is_free": {"rev-vdW-DF2": [-0.1, -0.4, -0.7], "r²SCAN+rVV10": [0.0, -0.2, -0.4], "optB88-vdW": [0.0, -0.1, -0.3], "RPBE": [-13.1, -11.5, -10.3], "range": [13.1, 11.4, 10.0], "range_without_RPBE": [0.1, 0.3, 0.4]}}}, "in_rev-vdW-DF2": {"apart": {"AlCl3*": "Cl to 1 Al; Al to a spectator's I"}, "along_the_path": {"before": {"eV_against_the_top_on_the_structures_mesh": -0.4, "parting_Al1–Cl3_Å": 2.22, "bonded": "Cl to 1 Al; Al to a spectator's I"}, "top": {"eV_against_the_top_on_the_structures_mesh": 0.0, "parting_Al1–Cl3_Å": 2.95, "bonded": "Cl to 1 Al; Al to a spectator's I (×2)"}, "after": {"eV_against_the_top_on_the_structures_mesh": -0.1, "parting_Al1–Cl3_Å": 3.85, "bonded": "Cl to 1 Al; Al to a spectator's I (×2)"}}, "at_the_top": {"bonds_to_the_slab_Å": {"Cl3–Al(s)": [2.25]}, "own_bonds_Å": {"Al1–Cl2": 2.11, "Al1–Cl4": 2.15}, "bader_charge_e": -0.19, "bader_charges_e": {"Al1": 2.24, "Cl2": -0.79, "Cl3": -0.82, "Cl4": -0.82}, "work_function_eV": {"the_layer_alone": 5.06, "with_it": 5.44}, "wavenumbers_cm-1": "56i 41 66 98 104 125 144 180 204 250 438 529", "to_the_nearest_spectators_Å": ["Al1–I(l) 2.66", "Al1–I(l) 2.77", "Cl4–I(l) 3.48"], "structure_Å": "Al1 0.00 0.00 3.27; Cl2 -0.02 -0.24 5.36; Cl3 0.99 -2.54 2.14; Cl4 1.96 0.50 2.55; Al(s) 1.05 -1.90 -0.02; I(l) -2.20 -1.32 2.57; I(l) -1.18 2.44 2.73; I(l) 2.36 3.80 1.50"}}, "notes": ["AlCl3* is bound differently on the clean face (Al to 4 Al and 1 Ta; Cl to 1 Al (×2)), so the two faces' values are of unlike states.", "The two faces' tops are bound in unlike ways, so their difference includes a change of path."], "doubts": ["The barrier to getting through the layer from the gas has no estimate here, and may be what limits this step."], "run_times": ["a search for a fragment's layers with the learned potential PET-MAD (102 atoms): 1,970 s on 16 vCPUs (AMD EPYC).", "anneals by molecular dynamics, and relaxations with a learned potential, and not DFT (92 atoms): 148 s on one shared H100.", "relaxations with a learned potential, and not DFT (92 atoms): 1 s on one shared H100.", "rev-vdW-DF2 relaxation of a slab in our DFT code, 5 runs (92 atoms): 88 to 158 s each on 16 vCPUs (AMD EPYC, Intel Xeon).", "rev-vdW-DF2 single point on a slab in our DFT code, with a search for lower electronic states, 4 runs (92 to 96 atoms): 44 to 515 s each on 16 vCPUs (AMD EPYC, Intel Xeon).", "a search for a fragment's poses with the learned potential PET-MAD (88 atoms): 585 s on 16 vCPUs (Intel Xeon).", "a search for a step's saddles with the learned potential PET-MAD, 2 runs (88 to 96 atoms): 531 to 1,291 s each on 16 vCPUs (AMD EPYC, Intel Xeon).", "a search for a fragment's poses among spectators with the learned potential PET-MAD (96 atoms): 923 s on 16 vCPUs (Intel Xeon).", "rev-vdW-DF2 search for a saddle and its ends in our DFT code, with the learned potential PET-MAD choosing the steps (96 atoms): 1,647 s on 16 vCPUs (Intel Xeon).", "r²SCAN+rVV10 single point on a slab in our DFT code, with a search for lower electronic states, 2 runs (92 to 96 atoms): 269 to 334 s each on 16 vCPUs (Intel Xeon).", "optB88-vdW single point on a slab in our DFT code, with a search for lower electronic states, 2 runs (92 to 96 atoms): 80 to 165 s each on 16 vCPUs (Intel Xeon).", "RPBE single point on a slab in our DFT code, with a search for lower electronic states, 2 runs (92 to 96 atoms): 43 to 147 s each on 16 vCPUs (AMD EPYC, Intel Xeon).", "rev-vdW-DF2 force constants of an adsorbate by finite differences in our DFT code (96 atoms): 397 s on 16 vCPUs (AMD EPYC)."]}